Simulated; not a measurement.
{"formula": "K2AlBr5", "space_group": "I4mm", "property": "relaxed structure and formation energy", "method": {"name": "r²SCAN+rVV10", "program": "dft"}, "notes": ["A learned potential took the relaxation's first steps, and DFT finished it. No distortion of lower symmetry was looked for, except any that an order of spins or orbitals brings, so the crystal may be unstable against one.", "The hull is built from a list of measured and predicted phases of these elements, in the same method. Most of those were relaxed by a learned potential and then loosely by DFT, which in a few left the potential's cell as it was.", "A label such as Br1 counts that element's sites, in the structure's order.", "The formation energy is relative to bcc K, fcc Al and solid Br₂.", "Our list of phases has no other structure of this formula, so none was compared.", "The gap of a halide in r²SCAN+rVV10 is typically 25 to 35% too narrow, by our tests."], "values": {"formation_energy_eV_per_atom": -1.599, "energy_above_hull_meV_per_atom": 75, "cohesive_energy_eV_per_atom": 3.22, "band_gap_eV": 3.82, "gap_is_direct": true, "least_direct_gap_eV": 3.82, "density_g_per_cm3": 3.13, "volume_Å3_per_atom": 33.47, "magnetic_order": "none", "dimensions_of_bonding": 3, "is_polar": true, "nearest_neighbours_Å": {"Al–Br": 2.3, "K–Br": 3.51}, "neighbours": {"K": "10 Br (4 at 3.51, 4 at 3.61 and 2 at 3.83 Å)", "Al": "5 Br (1 at 2.30 and 4 at 2.46 Å) [AlBr₅ square pyramid]", "Br1": "1 Al at 2.30 Å and 4 K at 3.83 Å", "Br2": "1 Al at 2.46 Å and 4 K (2 at 3.51 and 2 at 3.61 Å)"}, "lowest_mixture_of_other_formulas": [{"formula": "KAlBr4", "space_group": "Pnna", "share_of_atoms": 0.75, "formation_energy_eV_per_atom": -1.573, "structure_is_by_analogy": true}, {"formula": "KBr", "space_group": "Fm-3m", "share_of_atoms": 0.25, "formation_energy_eV_per_atom": -1.979, "structure_is_from": "the Materials Project"}], "energy_above_that_mixture_meV_per_atom": 75}, "structure": {"cell": {"a": 7.617, "c": 9.231}, "sites": [["K", "4b", 0, 0.5, 0], ["Al", "2a", 0, 0, 0.2043], ["Br", "2a", 0, 0, 0.955], ["Br", "8c", 0.2234, 0.2234, 0.2579]], "relaxed_in": "r²SCAN+rVV10", "before_relaxation": {"source": "a calculated one from the Alexandria database", "space_group": "I4mm", "cell": {"a": 7.796, "c": 9.602}, "sites": [["K", "4b", 0, 0.5, 0], ["Al", "2a", 0, 0, 0.2105], ["Br", "2a", 0, 0, 0.968], ["Br", "8c", 0.2199, 0.2199, 0.2649]]}}, "notes_on_the_results": {"notes": ["No moments survive from a start with parallel spins.", "The band gap is direct, at Γ."], "on_the_method": {"known_error": "On compounds with a large volume per atom in our tests, it missed measured formation enthalpies by 0.06 eV per atom and volumes by 1.7% on average. Its competing phases and elements may have used any of our builds. Put on one zero, their energies agreed within 0.13 meV per atom in nine of ten, but about one magnetic run in fifty ended in another state."}}, "run_times": {"relaxation_and_ground_state": ["The learned potential PET-MAD, first guess at the structure, which DFT may not use (8 atoms): 19 s on 4 vCPUs (AMD EPYC).", "r²SCAN+rVV10 single point, 2 runs (8 atoms): 10 s (45 k-points, spin-polarised) and 14 s (144 k-points) on 4 vCPUs (Intel Xeon).", "r²SCAN+rVV10 relaxation (8 atoms, 45 k-points, 6 steps): 14 s on 4 vCPUs (Intel Xeon).", "r²SCAN+rVV10 single point with band energies, 2 runs (8 atoms, 45 k-points): 8 s (bands at 3 k-points) and 11 s (bands at 37 k-points) on 4 vCPUs (Intel Xeon).", "Together these used 5.1 vCPU-minutes."]}}